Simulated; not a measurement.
{"formula": "RbTiO(PO4)", "space_group": "Pna2_1", "property": "the elastic constants, and the bulk, shear and Young's moduli", "method": {"name": "small strains, starting from the crystal as relaxed in revTPSS", "program": "VASP 6.6.1", "run_in": "revTPSS", "as_run": ["VASP strained the relaxed crystal, in revTPSS."], "in_general": "The cell is strained slightly along each independent direction, its atoms are relaxed, and the elastic constants are read from the stresses, in the ground state's own method and magnetic order. The moduli are Hill's means for a dense polycrystal at 0 K. They say how a perfect crystal gives at first, and nothing of when it yields or breaks. Our DFT code, VASP or ABINIT gives the forces and stresses, and our own scripts fit the constants to them. Outside our DFT code they also relax the atoms, and they correct VASP's stress for its cutoff."}, "notes": ["VASP strained the relaxed crystal, in revTPSS."], "structure": {"cell": {"a": 13.046, "b": 6.548, "c": 10.618}, "sites": [["Rb", "4a", 0.107, 0.1912, 0], ["Rb", "4a", 0.1199, 0.7806, 0.2512], ["Ti", "4a", 0.1288, 0.4977, 0.5634], ["Ti", "4a", 0.2471, 0.761, 0.8122], ["P", "4a", -0.0001, 0.3373, 0.3087], ["P", "4a", 0.1799, 0.002, 0.5561], ["O", "4a", 0.014, 0.4812, 0.4216], ["O", "4a", 0.0146, 0.5343, 0.6868], ["O", "4a", 0.0959, 0.8007, 0.8299], ["O", "4a", 0.0968, 0.2039, 0.2873], ["O", "4a", 0.1139, 0.1922, 0.5847], ["O", "4a", 0.1132, 0.8127, 0.5276], ["O", "4a", 0.2204, 0.4583, 0.4263], ["O", "4a", 0.2236, 0.5517, 0.679], ["O", "4a", 0.2483, 0.459, 0.1694], ["O", "4a", 0.25, 0.541, 0.9396]], "relaxed_in": "revTPSS", "starting_structure": "a measured one from the Crystallography Open Database"}, "values": {"bulk_modulus_in_GPa": 83, "shear_modulus_in_GPa": 52, "Young's_modulus_in_GPa": 130}, "notes_on_the_results": {"notes": ["Elastic constants in GPa (atoms relaxed under strains of about 1%, x along a and y in the plane of a and b): C₁₁ = 154, C₁₂ = 40.1, C₁₃ = 45.9, C₂₂ = 152, C₂₃ = 53.0, C₃₃ = 162, C₄₄ = 55.2, C₅₅ = 53.2, C₆₆ = 44.8.", "A polycrystal, by Hill's mean: bulk modulus 82.8 GPa, shear modulus 52.4 GPa, Young's modulus 130 GPa, Poisson's ratio 0.24."]}, "run_times": {"this_calculation": ["The learned potential PET-OMat, finite-difference Hessian to precondition DFT's relaxation, 7 runs (64 atoms): 35 to 41 s each on 4 vCPUs (AMD EPYC), summing to 4.4 min.", "VASP, revTPSS relaxation in a fixed cell for the elastic constants, 6 runs (64 atoms, 24 k-points): from 68 min (7 steps) to 4.7 h (18 steps) on 32 vCPUs, summing to 14 h.", "VASP, revTPSS relaxation in a fixed cell for the elastic constants (64 atoms, 24 k-points, 5 steps): 80 min on 16 vCPUs (AMD EPYC).", "Together these used 484 vCPU-hours."]}}